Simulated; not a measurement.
{"material": "amorphous Hf₆₈Al₃₂ oxynitride with 15% N", "family": "amorphous high-κ oxides", "design": {"base": "Hf", "second": "Al", "second_percent": 32, "third": null, "third_percent": 0, "fourth": null, "fourth_percent": 0, "nitrogen": 15}, "nominal_atomic_percent": {"Al": 11.8, "Hf": 25.08, "N": 9.47, "O": 53.65}, "method": "The learned potential PET-MAD-S 1.6 cooled 6 melts of about 102 atoms (starting temperature 4100 to 4500 K) at 91 to 280 K/ps, with its pressure corrected to DFT's, to 45% of their starting temperature, and then to 300 K in a few ps. r²SCAN+rVV10 then relaxed each glass's atoms and volume at 0 K. Springs kept the hot anions from pairing. So fast a quench leaves more disorder than a real glass has, and the composition may really crystallise or unmix. VASP then calculated the cells in r²SCAN+rVV10 at one k-point, without spin. A cell counts as relaxed if no force is over 0.15 eV/Å. A learned potential proposes how the ions follow a strain or a field, and directions in which it slides are pinned. That can leave one cell's modulus a fifth too high. The moduli are Voigt's averages, an upper bound. Neighbours are counted within 1.32 times the cation's usual distance to its three nearest anions, and their means are over the cations. The mean bond length averages each kind of bond's median. The formation energy is from the elements' crystals and molecules, whose runs had their own cutoff and k-meshes, with no correction. The electrons' responses are plain r²SCAN's. The spectrum is of independent electrons on a finer mesh, with the empty bands raised by HSE06's shift. Tauc's line is fitted where α is 30,000 to 200,000 per cm, and no gap is given where it ends well below the cells' lowest transitions. The index is at 633 nm, from ε∞ in a finite field, with that spectrum's dispersion.", "check_against_measurements": {"summary": "Against measurements on dense films and bulk glasses of oxides and oxynitrides, this method's mean error, and its root-mean-square error in a change, were: density 1% low and 5% (45 cases); Young's modulus 18% low and 21% (29 cases); index 1% high and 3% (34 cases); dielectric constant κ 3% low and 37% (76 cases); Tauc gap 13% low and 23% (31 cases, and 1 with no value). Over amorphous materials of all sorts, they were 1% high and 2% for 50 bond lengths, and 1% high and 13% for 53 coordination numbers. No formation energy or thermal conductivity was compared.", "properties": {"density": {"bar": "met", "least_change_taken_as_resolved": "12%"}, "Young's modulus": {"bar": "missed, with an error in a change of 21% (23% among films), against a bar of 11% and 64% for predicting no change", "least_change_taken_as_resolved": "26%"}, "refractive index": {"bar": "missed, with an error in a change of 4.1% among films, against a bar of 3.5% and 19% for predicting no change", "least_change_taken_as_resolved": "7%"}, "dielectric constant κ": {"bar": "missed, with an error in a change of 37% (45% among films), against a bar of 15% and 90% for predicting no change", "least_change_taken_as_resolved": "57%"}, "Tauc gap": {"bar": "missed, with an error in a change of 23%, against a bar of 9% and 39% for predicting no change", "least_change_taken_as_resolved": "26%"}, "mean bond length": {"bar": "missed, with an error in a change of 2.7% among films, against a bar of 2% and 22% for predicting no change", "least_change_taken_as_resolved": "4%"}, "mean coordination number": {"bar": "missed, with an error in a change of 13% (15% among films), against a bar of 10% and 69% for predicting no change", "least_change_taken_as_resolved": "17%"}}}, "density_g_per_cm3": {"mean": 8.019, "standard_error": 0.095, "cells": 6}, "youngs_modulus_gpa": {"mean": 157.521, "standard_error": 8.82, "cells": 6}, "refractive_index": {"mean": 2.091, "standard_error": 0.015, "cells": 4}, "static_dielectric_constant": {"mean": 17.681, "standard_error": 0.808, "cells": 4}, "tauc_gap_ev": {"mean": 4.242, "standard_error": 0.053, "cells": 4}, "mean_coordination": {"mean": 5.649, "standard_error": 0.063, "cells": 6}, "mean_bond_length_angstrom": {"mean": 2.041, "standard_error": 0.004, "cells": 6}, "formation_energy_ev_per_atom": {"mean": -3.241, "standard_error": 0.005, "cells": 6}, "reuss_lower_bound_on_youngs_modulus_gpa": 149.974, "neighbours": {"Al": {"N": {"number": 0.583, "median_distance_angstrom": 1.883}, "O": {"number": 3.986, "median_distance_angstrom": 1.81}}, "Hf": {"N": {"number": 1.157, "median_distance_angstrom": 2.131}, "O": {"number": 5.0, "median_distance_angstrom": 2.115}}, "N": {"Al": {"number": 0.724, "median_distance_angstrom": 1.883}, "Hf": {"number": 3.052, "median_distance_angstrom": 2.131}}, "O": {"Al": {"number": 0.878, "median_distance_angstrom": 1.81}, "Hf": {"number": 2.339, "median_distance_angstrom": 2.115}}}, "spectrum": {"note": "Near and below the gap it includes the defect states that so fast a quench leaves.", "photon_energy_ev": [3.2, 3.7, 4.2, 4.7, 5.2, 5.7, 6.2, 6.7, 7.2], "epsilon_2": [0.0, 0.0, 0.028, 0.227, 0.744, 1.481, 2.295, 3.154, 3.958]}, "notes_on_the_results": {"remarks": ["1 of the 6 melts showed Bragg peaks at first, and ended amorphous only when cooled again, faster.", "HSE06's highest filled and lowest empty levels at Γ, which may be a defect's, lie 4.30, 4.23, 3.91, 4.06 eV apart in the cells. It puts the six levels on each side of the gap 0.92 eV further apart, on average, than r²SCAN does.", "Tauc's line is fitted to the cells' mean r²SCAN spectrum of independent electrons, raised by that much, where α is 30,000 to 200,000 cm⁻¹. α first reaches 10,000 cm⁻¹ at 4.40 eV and 100,000 cm⁻¹ at 5.35 eV.", "The cells' own indices are 2.100, 2.063, 2.129, 2.070, and those cells' mean density is 7.992 g/cm³."]}, "run_times": ["melt and quench on the learned potential PET-MAD-S 1.6 (with VASP's single points, to correct its pressure), 6 runs (98 to 103 atoms): 7,847 to 13,121 s each on 4 vCPUs (AMD EPYC).", "r²SCAN+rVV10 relaxation in VASP, 6 runs (98 to 103 atoms): 243 to 602 s each on 16 vCPUs (AMD EPYC, Intel Xeon).", "r²SCAN response to a field in VASP, 4 runs (98 to 103 atoms): 795 to 2,200 s each on 16 vCPUs (AMD EPYC, Intel Xeon).", "r²SCAN+rVV10 force constants in VASP, 4 runs (98 to 103 atoms): 491 to 760 s each on 16 vCPUs (AMD EPYC, Intel Xeon).", "r²SCAN+rVV10 elastic constants in VASP, 6 runs (98 to 103 atoms): 1,029 to 1,811 s each on 16 vCPUs (AMD EPYC).", "HSE06 levels in VASP, 4 runs (98 to 103 atoms): 199 to 276 s each on 16 vCPUs (AMD EPYC).", "r²SCAN optical spectrum in VASP, 4 runs (98 to 103 atoms): 544 to 1,051 s each on 16 vCPUs (AMD EPYC, Intel Xeon)."]}